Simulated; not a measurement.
{"formula": "Ca5Ga2Ge", "space_group": "I4/mcm", "property": "electric field gradients and quadrupole couplings", "method": {"name": "r²SCAN", "program": "dft", "known_error": "These runs use the DFT code's usual PAW data, as the ground state did."}, "notes": ["The gradients are for atoms at rest. Vzz is the tensor's principal value of largest size. A coupling is the size of eQVzz/h, for the isotope's tabulated quadrupole moment Q (Stone, IAEA, INDC(NDS)-0833, 2021). A site's number counts its element's sites in the structure's order.", "The gradients are those of the magnetic state, whose order, uneven filling of the orbitals or slight distortion can give a site a gradient or an asymmetry that the structure's symmetry forbids. Where it makes a site's atoms differ, the largest is given. An NQR line leaves out the hyperfine field of that order, which would split it."], "caution": "Some of these results are doubtful; see the notes after them.", "values": {"sites": {"Ca1": {"Vzz_1e21_V_per_m2": 2.3, "asymmetry": 0.0, "isotope": "43Ca", "quadrupole_coupling_size_MHz": 2.27, "highest_NQR_line_MHz": 0.487}, "Ca2": {"Vzz_1e21_V_per_m2": 1.14, "asymmetry": 0.62, "isotope": "43Ca", "quadrupole_coupling_size_MHz": 1.12, "highest_NQR_line_MHz": 0.231}, "Ga": {"Vzz_1e21_V_per_m2": -6.71, "asymmetry": 0.29, "Vzz_axis": "at right angles to c (towards a neighbouring Ga)", "isotope": "69Ga", "quadrupole_coupling_size_MHz": 27.7, "highest_NQR_line_MHz": 14.1}, "Ge": {"Vzz_1e21_V_per_m2": 0.08, "asymmetry": 0.0, "isotope": "73Ge", "quadrupole_coupling_size_MHz": 0.363, "highest_NQR_line_MHz": 0.06}}}, "structure": {"cell": {"a": 7.86, "c": 14.657}, "sites": [["Ca", "4c", 0, 0, 0], ["Ca", "16l", 0.179, 0.679, 0.1434], ["Ga", "8h", 0.3897, 0.8897, 0], ["Ge", "4a", 0, 0, 0.25]], "relaxed_in": "r²SCAN", "starting_structure": "a calculated one from the Alexandria database"}, "ground_state": {"method": "r²SCAN", "program": "dft", "energy_above_hull_meV_per_atom": 44, "magnetic_order": "ferromagnetic", "kind_of_order_is_decided_in_this_method": false}, "notes_on_the_results": {"notes": ["By Löwdin's projections in the DFT code, Ga's p orbital along the axis of Vzz holds 0.92 electrons, and the two across it 0.92 each on average. These counts move charge from anions to cations, so they compare only between sites with like neighbours, and to about 0.03 electron. In our tests an imbalance of under 0.2 electron followed the gradient poorly.", "At Ca1, Ca2 and Ge, a coarser mesh of k-points may change the gradient by up to a quarter, or by 0.04 × 10²¹ V/m² where it is small.", "The remaining notes are on the crystal's structure and ground state.", "The magnetic order is undecided, since the lowest states are too close to rank with confidence. DFT often gives a metal weak moments that the real one lacks, so this one's may not be real."]}, "run_times": {"this_property": ["r²SCAN single point with electric field gradients (16 atoms, 432 k-points, spin-polarised): 81 s on 16 vCPUs (Intel Xeon).", "r²SCAN single point with electric field gradients on a coarser k-mesh as a check (16 atoms, 200 k-points, spin-polarised): 2.9 min on 4 vCPUs (Intel Xeon).", "r²SCAN single point, 2 runs (16 atoms, 200 k-points, spin-polarised): 67 s to 3.2 min each on 16 vCPUs (Intel Xeon).", "Together these used 1.7 vCPU-hours."]}}